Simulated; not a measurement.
{"formula": "LiErGe", "space_group": "P-62m", "property": "surface energy and work function", "of": {"face": "(1 0 -1 0)", "terminations": ["LiErGe, with Li at 1.41 Å beneath it as cut", "Li, with Ge at 0.61 Å beneath it as cut"]}, "method": {"name": "r²SCAN on a slab", "program": "our DFT code", "known_error": "In our r²SCAN tests, work functions were 0.2 eV too low on average and up to 0.7 (37 faces of 16 crystals), and five elements' mean surface energies within 21% of measurement; compounds' are untested."}, "notes": ["The surface stress is rough: in our test on one face of a metal, it went from 0.8 to 1.9 N/m with the mesh and the thickness.", "The slab's two sides differ, so its energy and stress are their means, and any pair of numbers is in the order of the terminations.", "The slab is bare and stoichiometric. A learned potential (PET-OMat) chose its cut and starting positions, from which r²SCAN relaxed it, with its middle held. A reconstruction may have been missed, and no other thickness was tried.", "The remaining notes are on the crystal's structure and ground state.", "Er is calculated as trivalent, with its 4f electrons held in the core, so their moment and levels are left out. Its PAW file is pslibrary's, regenerated with an added f projector that was set by agreement with VASP."], "caution": "The crystal's structure or ground state is in some doubt; see the notes after the results.", "structure": {"cell": {"a": 6.989, "c": 4.195}, "sites": [["Li", "3f", 0.2332, 0, 0], ["Er", "3g", 0.5763, 0, 0.5], ["Ge", "1b", 0, 0, 0.5], ["Ge", "2c", "1/3", "2/3", 0]], "relaxed_in": "r²SCAN", "starting_structure": "a calculated one from the Materials Project", "slab": {"atoms": 27, "thickness_A": 18.2, "surface_cell": {"a": 4.2, "b": 6.99, "gamma": 90.0}}}, "values": {"mean_surface_energy_J_per_m2": 1.39, "work_function_eV": [2.93, 3.3], "mean_tensile_surface_stress_averaged_over_directions_N_per_m": -0.4, "outer_atoms_move_out_from_slab_middle_A": [{"Ge": -0.28, "Er": -0.11, "Li": 0.08}, {"Li": 0.07}]}, "ground_state": {"method": "r²SCAN", "program": "our DFT code", "energy_above_hull_meV_per_atom": 0, "magnetic_order_without_4f_moments": "none"}, "notes_on_the_results": {"notes": ["The cut breaks 13.6 Li–Er (3.32 Å), 10.2 Er–Ge (2.96 Å), 10.2 Li–Ge (2.66 to 2.75 Å), 6.8 Er–Er (3.61 Å) and 6.8 Li–Li (2.82 Å) bonds per nm², for the two new faces together.", "Another cut of this face gives 1.43 J/m², as the mean of its two sides.", "Another cut of this face gives 1.42 J/m².", "The remaining notes are on the crystal's structure and ground state.", "Learned potentials relaxed some other structures of this formula and put them higher, and DFT didn't calculate them, so one may still be lower.", "The ground state's bands, in r²SCAN, touch or overlap only slightly, and that functional can close a real gap."]}, "run_times": {"this_property": ["The learned potential PET-OMat, first guess at the structure, which DFT may not use (9 atoms): 8 s on 4 vCPUs (AMD EPYC).", "The learned potential PET-OMat, screening and relaxations of candidate slabs, 3 runs (at most 112 atoms): from 28 s (1 face) to 3.5 min (11 faces) on 16 vCPUs, summing to 4.7 min.", "Our DFT code, r²SCAN relaxation in a fixed cell, 6 runs (cell with vacuum): from 21 s (27 atoms, 54 k-points, 4 steps) to 9.7 min (72 atoms, 15 k-points, 20 steps) on 16 vCPUs, summing to 13 min.", "Our DFT code, r²SCAN single point, 7 runs: from 16 s (27 atoms, 64 k-points, cell with vacuum) to 12 min (72 atoms, 28 k-points, cell with vacuum) on 16 vCPUs, summing to 20 min.", "Our DFT code, r²SCAN single point, 3 runs (9 atoms): from 44 s (1,024 k-points) to 2.7 min (1,225 k-points) on 4 vCPUs (Intel Xeon), summing to 5.6 min.", "Our DFT code, r²SCAN single point with band energies, 2 runs (cell with vacuum): 40 s (36 atoms, 49 k-points, bands at 13 k-points) and 8.8 min (72 atoms, 28 k-points, bands at 17 k-points) on 16 vCPUs.", "Together these used 13 vCPU-hours.", "These runs were for 6 cuts of its faces together."]}}